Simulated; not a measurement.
{"formula": "Sr3(PO4)2", "space_group": "R-3m", "property": "the elastic constants, and the bulk, shear and Young's moduli", "method": {"name": "small strains, starting from the crystal as relaxed in RPBE", "program": "our DFT code", "run_in": "RPBE", "as_run": ["Our DFT code strained the relaxed crystal, in RPBE."], "in_general": "The cell is strained slightly along each independent direction, its atoms are relaxed, and the elastic constants are read from the stresses, in the ground state's own method and magnetic order. The moduli are Hill's means for a dense polycrystal at 0 K. They say how a perfect crystal gives at first, and nothing of when it yields or breaks. Our DFT code, VASP or ABINIT gives the forces and stresses, and our own scripts fit the constants to them. Outside our DFT code they also relax the atoms, and they correct VASP's stress for its cutoff."}, "notes": ["Our DFT code strained the relaxed crystal, in RPBE."], "caution": "Some of these results are doubtful; see the notes after them.", "structure": {"cell": {"a": 5.542, "c": 20.37}, "sites": [["Sr", "3a", 0, 0, 0], ["Sr", "6c", 0, 0, 0.2096], ["P", "6c", 0, 0, 0.406], ["O", "6c", 0, 0, 0.3299], ["O", "18h", 0.1544, 0.8456, 0.568]], "relaxed_in": "RPBE", "starting_structure": "a measured one from the Crystallography Open Database"}, "values": {"bulk_modulus_in_GPa": 64, "shear_modulus_in_GPa": 25, "Young's_modulus_in_GPa": 66}, "notes_on_the_results": {"notes": ["Elastic constants in GPa (atoms relaxed under strains of about 1%, x along a and y in the plane of a and b): C₁₁ = 109, C₁₂ = 55.4, C₁₃ = 31.7, C₃₃ = 123, C₄₄ = 22.6, C₁₄ = −13.2.", "A polycrystal, by Hill's mean: bulk modulus 64.3 GPa, shear modulus 24.7 GPa, Young's modulus 65.7 GPa, Poisson's ratio 0.33. The crystal is so anisotropic that the mean is only a rough guide, since Reuss's and Voigt's bounds put the shear modulus between 20.1 and 29.3 GPa."]}, "run_times": {"this_calculation": ["Our DFT code, RPBE relaxation in a fixed cell for the elastic constants, 4 runs (13 atoms, 128 k-points, 5 steps): 7 to 13 s each on 16 vCPUs, summing to 43 s.", "Our DFT code, RPBE relaxation in a fixed cell for the elastic constants (13 atoms, 128 k-points, 2 steps): 8 s on 4 vCPUs (AMD EPYC).", "Together these used 12 vCPU-minutes."]}}